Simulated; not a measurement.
{"step": "CH3F* → CH3* + F*", "face": "HfSi(210)", "about": "Part of a network of reactions for the thermal atomic layer deposition of HfSi on itself. The slab was cut from the crystal at rev-vdW-DF2's lattice (a = 6.878, b = 3.778, c = 5.234 Å), and is 6.0 Å thick, with its lowest 42% of atoms held and Si outermost. In rev-vdW-DF2 it had the lowest surface energy of 39 endings of 9 low-index faces that aren't polar, each in its smallest cell, at chemical potentials midway between those of the film's equilibria with its two neighbouring solids. In rev-vdW-DF2's tests of this slab with Cl, CO and an adatom, a finer k-mesh than the energies' moved an energy of adsorption by up to 0.004 eV (0.2%), a wider cell (where the site was the same) by 0.009 eV (0.5%), and more held layers by 0.07 eV (4.1%), where the percentages are of those energies' mean size.", "method": "Plane-wave PAW DFT in our DFT code. rev-vdW-DF2 made the structures and vibrations, from starts that learned potentials proposed, and r²SCAN+rVV10, optB88-vdW and RPBE are single points on those structures. optB88-vdW is close kin to rev-vdW-DF2, so their agreement shows little, and RPBE has no dispersion, so it binds large fragments too weakly. A star marks what is adsorbed. Each fragment is alone in its cell on a clean face, where a film that grows is crowded and rough. Energies are electronic, with no zero-point energy unless they say so. The slab is Hf24Si24, with its lowest 20 atoms held, in a cell of 1.07 nm² by 22.5 Å, with a dipole correction. Its k-mesh is 2×2 shifted for structures and 3×3 for energies, which are extrapolated from a Gaussian smearing of 0.2 eV. Each energy had a search for lower electronic states. rev-vdW-DF2's also tested for a magnet, and the other methods have spin only where it found one. Wavenumbers are with the slab held still, so by the reduced mass the stretch of a bond to one of its atoms is too low, by up to about half where that atom is much the lighter. Reactants and products are each at their lowest found, and apart, from runs that aren't among those timed here. Free molecules and solids were relaxed in rev-vdW-DF2 too, in cells and meshes of their own, and each method has one cutoff for them and the slab. Atoms count as bonded within 1.22 times the sum of their covalent radii plus 0.1 Å, and hollows of different stacking aren't told apart.", "search": "The learned potential PET-MAD began 18 scans and 40 guesses with the bonds half made, and refined the lowest, which it also tried at 24 other places. Another learned potential climbed from 32 copies of the lowest tops. DFT tried 4 of the lowest paths, and a lower one may exist. Moves between sites and conformers are taken to be faster than the step. One calculator jumped between all these structures, which is the likely cause of any warning on its trajectory's energy.", "known_errors": ["Against 15 barriers of small molecules on Ru, Rh, Ir and NiAl, derived from measurements (three are those of functionals that match molecular beams, one of them RPBE), the mean absolute error was 0.41 eV (46% of the mean size) in rev-vdW-DF2, 0.50 (55%) in r²SCAN+rVV10, 0.35 (39%) in optB88-vdW and 0.16 (18%) in RPBE. On average rev-vdW-DF2 put the 7 from the gas 0.56 eV (77%) too low, the 5 splittings on the surface 0.29 eV (31%) too low and the 3 recombinations 0.28 eV (22%) too high. In rev-vdW-DF2, 29 differences between them of over 0.2 eV (0.87 on average) were 58% off, and 86% had the right sign. So rev-vdW-DF2 missed our pass mark (0.2 eV and 25%, with differences under 50% off and 85% right in sign). RPBE met it. Trends between faces are barely tested. No measured case had a halogen, a precursor or a large ligand, or was on Mo or a silicide.", "A random 162 steps were searched again on PET-MAD alone, about three times as hard and from another seed. In rev-vdW-DF2 its top was over 0.1 eV lower (about 14% of a typical barrier) in 24, and that much higher in 11. Only 10 of the lower ones were converged saddles that lead to the products, and those were at most 0.5 eV lower.", "As a test of the program alone, VASP made r²SCAN+rVV10 single points on the same structures for 1099 steps of smaller fragments without spin. Its barriers differed from our DFT code's by a mean 0.004 eV (0.6% of their mean size), and by at most 0.03."], "outcome": "The top is a saddle that was converged on DFT's forces, with a negative curvature along its mode. DFT relaxations from its two sides gave the structures before and after it. Those could stop at 0.05 eV/Å, so either may be a shelf and no true minimum.", "top_above_the_reactants_eV": {"rev-vdW-DF2": 0.57, "r²SCAN+rVV10": 0.59, "optB88-vdW": 0.5, "RPBE": 0.51, "range": "0.09 eV, 17% of their mean size (0.09 eV without RPBE)"}, "top_above_the_free_molecule_eV": {"rev-vdW-DF2": -0.04, "r²SCAN+rVV10": -0.15, "optB88-vdW": -0.16, "RPBE": 0.34, "range": "0.50 eV, 290% of their mean size (0.12 eV without RPBE)", "signs": "differ, but only by RPBE's"}, "reaction_energy_eV": {"rev-vdW-DF2": -1.78, "r²SCAN+rVV10": -1.82, "optB88-vdW": -1.77, "RPBE": -1.58, "range": "0.24 eV, 14% of their mean size (0.05 eV without RPBE)", "signs": "agree"}, "rates": {"about": "By transition-state theory, at kT/h over the highest in free energy of the top and the two sides, with no tunnelling, diffusion or count of equivalent paths. Where two fragments meet, a constant is per site, and is to be multiplied by both coverages. The adsorbate's atoms vibrate harmonically on a rigid slab, with imaginary modes and those under 50 cm⁻¹ raised to that, which understates the entropy of what is loosely bound.", "°C": [200, 300, 400], "forward": {"rev-vdW-DF2_zero_point_change_to_the_top_eV": -0.13, "rev-vdW-DF2_prefactor_over_the_top_at_300_°C_per_s": "2.1e+13", "log10_rate_constant_per_s": {"rev-vdW-DF2": [8.5, 9.5, 10.1], "r²SCAN+rVV10": [8.4, 9.3, 10.0], "optB88-vdW": [9.3, 10.1, 10.7], "RPBE": [9.3, 10.1, 10.6], "range": [0.9, 0.8, 0.7], "range_without_RPBE": [0.9, 0.8, 0.7]}}, "backward": {"rev-vdW-DF2_zero_point_change_to_the_top_eV": -0.04, "rev-vdW-DF2_prefactor_over_the_top_at_300_°C_per_s": "3.5e+14", "log10_rate_constant_per_s": {"rev-vdW-DF2": [-10.2, -5.8, -2.7], "r²SCAN+rVV10": [-10.8, -6.3, -3.1], "optB88-vdW": [-9.3, -5.1, -2.1], "RPBE": [-7.4, -3.4, -0.7], "range": [3.4, 2.9, 2.4], "range_without_RPBE": [1.5, 1.2, 1.0]}}, "from_the_gas": {"about": "Of an ideal gas that is trapped at every collision, and then either leaves or takes this step, on 15 sites a nm².", "collisions_per_site_and_s_at_10_Pa": [14000.0, 13000.0, 12000.0], "log10_chance_per_collision": {"rev-vdW-DF2": [-0.7, -0.7, -0.7], "r²SCAN+rVV10": [-0.1, -0.2, -0.2], "optB88-vdW": [-0.1, -0.1, -0.2], "RPBE": [-4.7, -4.0, -3.4], "range": [4.6, 3.9, 3.2], "range_without_RPBE": [0.6, 0.6, 0.5]}}}, "in_rev-vdW-DF2": {"apart": {"CH3F*": "F to 1 Hf", "CH3*": "C to 2 Hf and 1 Si; H to 1 Hf (×2)", "F*": "F to 1 Hf"}, "along_the_path": {"before": {"eV_against_the_top_on_the_structures_mesh": -0.66, "parting_C1–F5_Å": 1.44, "bonded": "F to 1 Hf"}, "top": {"eV_against_the_top_on_the_structures_mesh": 0.0, "parting_C1–F5_Å": 2.01, "bonded": "F to 1 Hf"}, "after": {"eV_against_the_top_on_the_structures_mesh": -2.37, "parting_C1–F5_Å": 3.31, "bonded": "C to 2 Hf and 1 Si; H to 1 Hf (×2); F to 1 Hf"}}, "at_the_top": {"bonds_to_the_slab_Å": {"F5–Hf(s)": [2.02]}, "own_bonds_Å": {"C1–H2": 1.09, "C1–H3": 1.09, "C1–H4": 1.09}, "bader_charge_e": -0.45, "bader_charges_e": {"C1": 0.05, "H2": 0.06, "H3": 0.06, "H4": 0.07, "F5": -0.68}, "work_function_eV": {"clean": 4.4, "with_it": 4.26}, "d_band_centre_of_the_bonded_atoms_when_clean_eV": 1.36, "moment_of_the_cell_μB": 0.62, "largest_move_of_a_slab_atom_Å": 0.25, "wavenumbers_cm-1": "271i 46 63 72 102 129 363 564 593 940 1362 1371 3024 3202 3215", "structure_Å": "C1 0.00 0.00 3.11; H2 0.41 -0.91 2.69; H3 -1.01 0.29 2.84; H4 0.47 0.44 3.98; F5 0.92 1.23 1.82; Hf(s) 0.87 1.42 -0.19"}}, "notes": ["The top's structure and vibrations were found without spin. Its single point has spin, which lowers it by 0.12 eV in rev-vdW-DF2.", "No barrier was sought between the gas and its adsorbed state."], "doubts": ["Some of these results are doubtful; see the notes after them."], "notes_on_the_results": {"doubts": ["The top has a force of 0.77 eV/Å in the run that gave its energy."]}, "run_times": ["a search for a fragment's poses with the learned potential PET-MAD (53 atoms): 97 s on 16 vCPUs (AMD EPYC).", "a search for a step's saddles with the learned potential PET-MAD (53 atoms): 681 s on 16 vCPUs (Intel Xeon).", "rev-vdW-DF2 search for a saddle and its ends in our DFT code, with the learned potential PET-MAD choosing the steps, 3 runs (53 atoms): 310 to 4,706 s each on 16 vCPUs (AMD EPYC).", "rev-vdW-DF2 relaxation of a slab in our DFT code (48 atoms): 69 s on 16 vCPUs (Intel Xeon).", "rev-vdW-DF2 single point on a slab in our DFT code, with a search for lower electronic states, 3 runs (48 to 53 atoms): 25 to 640 s each on 16 vCPUs (Intel Xeon).", "r²SCAN+rVV10 single point on a slab in our DFT code, with a search for lower electronic states, 2 runs (48 to 53 atoms): 90 to 300 s each on 16 vCPUs (AMD EPYC).", "optB88-vdW single point on a slab in our DFT code, with a search for lower electronic states, 2 runs (48 to 53 atoms): 50 to 725 s each on 16 vCPUs (AMD EPYC, Intel Xeon).", "RPBE single point on a slab in our DFT code, with a search for lower electronic states, 2 runs (48 to 53 atoms): 24 to 212 s each on 16 vCPUs (AMD EPYC).", "searches for saddles and their ends with a learned potential, and not DFT (53 atoms): 33 s on one shared H100.", "rev-vdW-DF2 force constants of an adsorbate by finite differences in our DFT code (53 atoms): 354 s on 16 vCPUs (AMD EPYC)."]}